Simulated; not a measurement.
{"formula": "BiScS3", "space_group": "P2_1/m", "property": "point defect", "of": {"defect": "interstitial H"}, "method": {"name": "DD-RSH-CAM supercell at one k-point, with the atoms held where r²SCAN+rVV10 left them after a search in PBEsol, and corrected for its size", "program": "VASP 6.6.1, with our DFT code for the band gap and the permittivities, and pydefect 0.10.1 for the correction", "known_error": "Hydrogen's levels were 0.13 eV from measured ones on average in eight semiconductors."}, "notes": ["Charges from +1 to −1 were calculated, in a supercell of 50 atoms whose images lie 10.0 Å apart. There, at one mean-value k-point, away from Γ, VASP relaxed eleven defect structures with PBEsol, and then, with r²SCAN+rVV10, the best at each charge that the defect held. A relaxation stops, often at its first step in the second functional, once it is predicted to gain under 4 meV more in the first or 8 meV in the second, and that gain is counted. One that runs out of steps may have up to 50 meV left. The size correction (after Kumagai and Oba) uses a static permittivity of 13 to 47 by axis.", "Only its likeliest places were calculated, so a lower one may have been missed. Only the nearest neighbours are listed, so longer bonds may be left out.", "The remaining notes are on the crystal's structure and ground state.", "Without spin–orbit coupling, the gap in r²SCAN+rVV10 of a compound of Pb, Bi or Po can be far wider than the real one, as it is in PbTe and Bi₂Te₃.", "With spin–orbit coupling a gap in r²SCAN+rVV10 is usually too narrow, so it needn't be nearer the real one than the gap without."], "values": {"host_band_gap_eV": 2.01, "stable_charges": [1, -1], "transition_levels": [{"charges": "+1/-1", "above_valence_band_eV": 1.71, "below_conduction_band_eV": 0.31}]}, "structure": {"cell": {"a": 6.365, "b": 3.831, "c": 10.6, "beta": 103.85}, "sites": [["Bi", "2e", 0.1316, 0.25, 0.1599], ["Sc", "2e", 0.2622, 0.25, 0.5174], ["S", "2e", 0.5184, 0.25, 0.3557], ["S", "2e", 0.7262, 0.25, 0.9698], ["S", "2e", 0.9536, 0.25, 0.6301]], "relaxed_in": "r²SCAN+rVV10", "starting_structure": "a calculated one from the Alexandria database"}, "ground_state": {"method": "r²SCAN+rVV10", "program": "our DFT code", "energy_above_hull_meV_per_atom": 50, "magnetic_order": "none"}, "notes_on_the_results": {"notes": ["VASP then ran DD-RSH-CAM on two of the defect's structures and on the perfect cell, with the atoms held. Those are the states that were stable in r²SCAN or might become so, and the hybrid hasn't tested any other charge. The valence-band top is the perfect cell's highest level, moved by r²SCAN's step from its k-point to the true top, and the gap of 2.0 eV is DD-RSH-CAM's by our DFT code. These values leave out spin–orbit coupling, which narrows the ground state's gap by 0.29 eV. DD-RSH-CAM's share of exact exchange falls from 100% at short range to 12% at long range, which is the inverse of the crystal's electronic permittivity, and is half way between at 0.4 Å.", "As the Fermi level rises through the gap, the defect's charge goes from +1 to −1. (+1/−1) lies 1.71 eV above the valence-band top and 0.31 eV below the conduction-band bottom. It takes more than one electron at once (negative U), and there the charge 0 lies 0.29 eV higher by a hydrogen-like estimate.", "Counting from the valence-band top, the study from r²SCAN+rVV10's energies, in HSE06's gap of 1.8 eV, has (+1/−1) at 1.48 eV. That puts (+1/−1) 0.33 eV below HSE06's conduction-band bottom.", "At a charge of +1, it has 1 S at 1.37 Å. At a charge of −1, it has 2 Bi at 2.08 to 2.12 Å."]}, "run_times": {"this_property": ["Our DFT code, r²SCAN DFPT permittivity and Born charges with their ground state (10 atoms, 60 k-points, further k-points of its own for the field's response): 23 s on 16 vCPUs (AMD EPYC).", "Our DFT code, RPA@r²SCAN dielectric matrix at one q-point with its ground state (10 atoms, 4 k-points, 1,047 empty bands, 150 eV screening cutoff): 27 s on 16 vCPUs (AMD EPYC).", "Our DFT code, DD-RSH-CAM single point (10 atoms, 60 k-points): 3.0 min on 16 vCPUs (AMD EPYC).", "Our DFT code, DD-RSH-CAM's screened stand-in single point with band energies (10 atoms, 60 k-points, bands at 1 k-point): 2.8 min on 16 vCPUs (AMD EPYC).", "Our DFT code, r²SCAN single point, 2 runs (10 atoms): 9 s (36 k-points) and 20 s (150 k-points) on 4 vCPUs (AMD EPYC).", "Our DFT code, r²SCAN single point with band energies (10 atoms, 36 k-points, bands at 101 k-points): 8 s on 16 vCPUs (AMD EPYC).", "Our DFT code, r²SCAN single point with band energies, 2 runs (10 atoms, 36 k-points): 10 s (bands at 24 k-points) and 13 s (bands at 10 k-points) on 4 vCPUs (AMD EPYC).", "Our DFT code, HSE06 single point with band energies (10 atoms, 60 k-points, bands at 1 k-point): 2.0 min on 16 vCPUs (AMD EPYC).", "Our DFT code, r²SCAN single point with band energies (10 atoms, 80 k-points, bands at 4 k-points): 11 s on 4 vCPUs (AMD EPYC).", "Our DFT code, r²SCAN DFPT Γ-point phonons, permittivity and Born charges with their ground state (10 atoms, 60 k-points, further k-points of its own for the field's response): 32 s on 16 vCPUs (AMD EPYC).", "pydefect, finite-size charge corrections, 13 runs: 2 to 3 s each on 4 vCPUs (AMD EPYC), summing to 38 s.", "Its runs, timed or not, include those on the perfect crystal, and the semilocal search for the defect's structures."]}}